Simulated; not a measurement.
{"formula": "MgSiP2", "space_group": "I-42d", "property": "vacancy", "of": {"defect": "Mg vacancy", "charge": 0}, "method": {"name": "r²SCAN supercell, relaxed in a fixed cell", "program": "dft", "known_error": "In 25 pure metals the vacancy's energy was 0.3 eV from the measured one on average and up to 1.1 eV off, and five vacancies other than O's in compounds with a gap were 0.2 to 1.1 eV too low; no alloy or metallic compound was checked, and of magnetic compounds only two oxides, whose O vacancies were 0.3 and 0.9 eV too high."}, "notes": ["It is in a supercell of 64 atoms that repeats every 11.4 Å.", "In the compound the chemical potential of Mg is at most its element's, and wherever it is lower, the vacancy costs less by as much.", "Only the neutral defect was calculated, though in a crystal with a gap a charged one may cost less.", "The remaining notes are on the crystal's structure and ground state.", "The gap in r²SCAN is typically 20 to 30% too narrow, by our tests."], "structure": {"cell": {"a": 5.722, "c": 10.192}, "sites": [["Mg", "4a", 0, 0, 0], ["Si", "4b", 0, 0, 0.5], ["P", "8d", 0.2927, 0.25, 0.125]], "relaxed_in": "r²SCAN", "starting_structure": "a calculated one from the Open Quantum Materials Database"}, "values": {"formation_energy_with_its_atom_put_in_its_element_eV": 4.29, "the_same_with_no_atom_moved_eV": 4.49, "element_as": "hcp Mg (space group P6_3/mmc)", "change_of_net_moment_muB": 0.0}, "ground_state": {"method": "r²SCAN", "program": "dft", "energy_above_hull_meV_per_atom": 0, "magnetic_order": "none"}, "notes_on_the_results": {"notes": ["Relaxing moves the nearest atoms: 4 P by between 0.23 Å inwards and 0.08 Å outwards.", "Some of its spins oppose each other, with up to 0.3 μB on one atom. The crystal's gap in r²SCAN is 1.62 eV, and the vacancy leaves 2.0 empty states in it, about 0.5 eV above the valence band.", "A learned potential (PET-OMat) gave DFT its first guess, and found no other low minimum by pushing the atoms around this vacancy. Two further starting structures for DFT had a new bond between two of the vacancy's anions. One of those gave the lowest form, though those anions moved apart again. Also relaxed: the same site from its first guess, 0.10 eV higher (its largest move is P's 0.11 Å)."]}, "run_times": {"this_property": ["The learned potential PET-OMat, relaxations of a supercell with a vacancy (63 atoms, 1 defect position): 37 s on 16 vCPUs (AMD EPYC).", "r²SCAN relaxation in a fixed cell, 9 runs (9 k-points): from 19 s (63 atoms, 4 steps) to 2.4 min (63 atoms, spin-polarised, 10 steps) on 16 vCPUs (AMD EPYC), summing to 9.5 min.", "r²SCAN single point, 17 runs (63 atoms, spin-polarised): from 24 s (9 k-points) to 66 s (16 k-points) on 16 vCPUs (AMD EPYC), summing to 12 min.", "r²SCAN single point, 2 runs (8 atoms): 5 s (72 k-points) and 7 s (128 k-points) on 4 vCPUs (AMD EPYC).", "Together these used 5.9 vCPU-hours.", "Its runs, timed or not, include those on the perfect crystal, but not any shared ones behind its element's energy."]}}